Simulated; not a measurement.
{"formula": "BaCoNb2O8", "space_group": "P-1", "property": "Bader charges", "method": {"name": "r²SCAN+U (U = 2.3 eV on Co), with Bader's analysis of the density", "program": "our DFT code", "known_error": "In our tests on over 100 crystals, our DFT code's and VASP's mean charges of an element differed by 0.01 e in the median, and by about 0.3 e at most, in perchlorates, where our DFT code's match a calculation with all the electrons."}, "notes": ["Sites are numbered by element in the order of the structure's list, and are given only where an element's atoms differ by 0.05 e or more.", "A Bader charge is not an oxidation state: in a salt it's usually smaller, and in an alloy it also counts how the atoms share the space.", "Our own script averages the atoms' charges, and gives any maximum of the density on a bond between two like atoms of a non-metal or metalloid to those atoms.", "The remaining notes are on the crystal's structure and ground state.", "In our tests on oxides, the gap in r²SCAN with a U missed measured ones by 0.5 eV on average, and was about as often too wide as too narrow.", "r²SCAN+U can choose the wrong magnetic order, or give one to a crystal that really has none."], "caution": "The crystal's structure or ground state is in some doubt; see the notes after the results.", "values": {"mean_charges_e": {"Ba": 1.7, "Co": 1.72, "Nb": 2.75, "O": -1.11}, "charges_of_unlike_sites_e": {"O1": -1.15, "O2": -1.06, "O3": -1.13, "O4": -1.11}, "mean_basin_volumes_Å3": {"Ba": 26.1, "Co": 6.6, "Nb": 10.1, "O": 15.3}}, "structure": {"cell": {"a": 4.931, "b": 5.415, "c": 7.437, "alpha": 81.2, "beta": 84.14, "gamma": 63.69}, "sites": [["Ba", "1a", 0, 0, 0], ["Co", "1b", 0, 0, 0.5], ["Nb", "2i", 0.2728, 0.4334, 0.6568], ["O", "2i", 0.0208, 0.2562, 0.6357], ["O", "2i", 0.0503, 0.208, 0.2929], ["O", "2i", 0.4089, 0.7445, 0.5296], ["O", "2i", 0.4096, 0.2982, 0.8791]], "relaxed_in": "r²SCAN+U (U = 2.3 eV on Co)", "starting_structure": "a calculated one from the Alexandria database"}, "ground_state": {"method": "r²SCAN+U", "program": "our DFT code", "energy_above_hull_meV_per_atom": 147, "magnetic_order": "antiferromagnetic", "kind_of_order_is_decided_in_this_method": false}, "notes_on_the_results": {"notes": ["The remaining notes are on the crystal's structure and ground state.", "The magnetic order is undecided, since the lowest states are too close to rank with confidence.", "The gap depends on the order: in r²SCAN+U and on the same k-points, another state, with a net moment of 1.0 μB per formula unit, has a gap that is 0.12 eV narrower."]}, "run_times": {"this_property": ["Our DFT code, r²SCAN+U single point with Bader charges (24 atoms, 140 k-points, spin-polarised): 76 s on 16 vCPUs (AMD EPYC)."]}}